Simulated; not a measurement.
{"reaction": "YCl3 + NH3 → YCl2(NH2) + HCl", "what": "Exchange of Cl in yttrium trichloride with NH3, in the gas", "ligands": {"NH2": "amido"}, "about": "Each species is calculated as one uncharged molecule in vacuum, in its lowest form found, whatever its form in a real solid, liquid or vapour. Molecules are chosen to fill series, and some have never been made.", "series": ["Exchange of Cl in MCl3 with NH3, in the gas", "Exchange of X in YX3 with NH3, in the gas"], "method": {"program": "The DFT code, in Gaussian basis sets, with all electrons and scalar relativity (X2C).", "structures": "Shapes, conformers and spins were searched with the learned potential OrbMol-v2. The lowest few of each spin were then relaxed in PBE0-D3(BJ), which also gave the harmonic vibrations. That used x2c-TZVPPall on C and H, and the energies' basis on other atoms.", "energies": "Single points on those structures, each with a search for lower electronic states, in x2c-TZVPPall (quadruple zeta from K on) with added diffuse functions, and with no counterpoise correction. Open shells are unrestricted, and so is a singlet where that lowers it. Each species has the spin that is lowest in ωB97M-V, which is the main method. ωB97M(2) is a double hybrid.", "CCSD(T)": "On restricted Hartree–Fock orbitals, in x2c-TZVPPall, plus MP2's change on going to x2c-QZVPPall with added diffuse functions. Hf to Hg instead have cc-pwCVTZ-PP and cc-pwCVQZ-PP, with core potentials. The valence is correlated, with any shells just under it, and the rest is frozen. It isn't extrapolated to a complete basis.", "thermal_terms": "An ideal gas at 1 bar, of rigid rotors with PBE0-D3(BJ)'s unscaled harmonic vibrations. The entropy of modes under about 100 cm⁻¹ is damped by Grimme's formula. Only one conformer counts, so entropies and free energies of floppy molecules are rough. All the methods share these terms, and the spin–orbit shift.", "charges_and_bond_orders": "Intrinsic charges and spin populations come from the DFT code's own form of intrinsic atomic orbitals, and bond orders are Wiberg–Mayer indices in similar orbitals.", "spin_orbit_coupling": "Its shift is that of self-consistent two-component PBE0, in a triple-zeta basis with spin–orbit core potentials on heavy atoms. A light degenerate radical has its first-order lowering instead, and a free F, Cl or Br atom has its hydride's shift plus that lowering (an atom's from the DFT code's built-in PBE atom)."}, "check_against_measurements": "This reaction counts as unchecked, as the check had too few cases like it. On 30 measured exchange enthalpies (nearly all the mean, per ligand, of replacing all of a centre's halides, methyls or hydrides with HF or water), ωB97M-V is off by a mean of 5 kJ/mol (11%), and passes the marks that were set beforehand.", "check_of_the_search": "Of 139 random reactions that were searched again, with 2.5 times the effort and other random starts, 0 of 263 species and 2 of 32 saddles came out over 4 kJ/mol lower. The largest fall in a barrier was 41 kJ/mol (13%). The reaction enthalpies moved by a mean of 0.1 kJ/mol (0.04%). That leaves out 1 whose repeat hadn't ended.", "products_less_reactants": {"enthalpy_at_298_K_kJ_per_mol": {"ωB97M-V": 108.6, "PBE0-D3(BJ)": 109.9, "r²SCAN-D4": 110.6, "ωB97M(2)": 109.4, "CCSD(T)": 107.6}, "agreement": "The 5 values agree on its sign. They span 3 kJ/mol, or 3% of ωB97M-V's.", "its_parts_kJ_per_mol": {"ωB97M-V electronic energy": 119.7, "spin–orbit shift": 0.0, "PBE0-D3(BJ) zero-point energy": -11.5, "heating to 298 K": 0.4}, "PBE0-D3(BJ)_entropy_at_298_K_J_per_mol_K": 7, "ωB97M-V_Gibbs_energy_at_1_bar_kJ_per_mol": {"298 K": 107, "500 K": 104, "700 K": 101}, "D3(BJ)_dispersion's_part_of_PBE0's_value_kJ_per_mol": 0.0}, "barrier": {"path": "One step, in the reactant's spin, in which one molecule of the co-reactant binds to the centre, and passes a hydrogen to the leaving ligand's donor atom. No other mechanism was searched, and one may be faster. Any complex of the two reactants isn't calculated here. Where a Lewis acid meets a base such as NH3 or H2O, the barrier from their complex can be higher by 100 kJ/mol or more.", "no_result": "The learned potential OrbMol-v2 found a saddle point, but neither PBE0-D3(BJ) nor ωB97M-V gave one from it that joins these reactants and products. That doesn't show that there is none."}, "species": [{"species": "YCl3", "name": "yttrium trichloride", "formula": "Cl3Y", "spin": "singlet", "starts_relaxed": {"by the learned potential": 16, "by DFT, until clearly higher": 3}, "in_PBE0-D3(BJ)": {"bonds_to_the_centre": [{"ligand": "Cl", "count": 3, "distances_Å": {"Y–Cl": 2.431}, "bond_order": 0.94, "relaxed_force_constant_N_per_m": 194, "ligand's_intrinsic_charge_e": -0.43}], "angles_degrees": {"Cl–Y–Cl": [120]}, "centre's_charge_e": {"intrinsic": 1.31, "Bader": 2.16}, "dipole_moment_D": 0.02, "highest_filled_level_eV": -9.13, "orbital_gap_eV": 6.29, "zero_point_energy_kJ_per_mol": 7.8, "entropy_at_298_K_J_per_mol_K": 340, "strongest_harmonic_infrared_bands_[cm⁻¹,km/mol]": [[384, 279]], "atoms_Å": "Y 0.000 0.000 0.000; Cl -0.500 -0.157 -2.374; Cl 1.723 1.524 0.785; Cl -1.231 -1.362 1.593"}}, {"species": "NH3", "name": "ammonia", "formula": "H3N", "smiles": "N", "spin": "singlet"}, {"species": "YCl2(NH2)", "name": "amidodichloroyttrium", "formula": "H2Cl2NY", "spin": "singlet", "starts_relaxed": {"by the learned potential": 24, "by DFT, until clearly higher": 3}, "in_PBE0-D3(BJ)": {"bonds_to_the_centre": [{"ligand": "Cl", "count": 2, "distances_Å": {"Y–Cl": 2.461}, "bond_order": 0.89, "relaxed_force_constant_N_per_m": 177, "ligand's_intrinsic_charge_e": -0.48}, {"ligand": "NH2", "count": 1, "distances_Å": {"Y–N": 2.097}, "bond_order": 1.07, "relaxed_force_constant_N_per_m": 269, "ligand's_intrinsic_charge_e": -0.38}], "angles_degrees": {"Cl–Y–Cl": [127], "Cl–Y–N": [116]}, "centre's_charge_e": {"intrinsic": 1.33, "Bader": 2.15}, "dipole_moment_D": 2.68, "highest_filled_level_eV": -7.72, "orbital_gap_eV": 5.51, "zero_point_energy_kJ_per_mol": 68.9, "entropy_at_298_K_J_per_mol_K": 353, "strongest_harmonic_infrared_bands_[cm⁻¹,km/mol]": [[355, 64], [431, 105], [546, 164], [593, 141], [1543, 43]], "atoms_Å": "Y 0.000 0.000 0.000; Cl -1.684 1.451 -1.055; Cl 0.024 -0.807 2.325; N 1.590 -0.620 -1.219; H 1.731 -0.386 -2.194; H 2.364 -1.214 -0.948"}}, {"species": "HCl", "name": "hydrogen chloride", "formula": "HCl", "smiles": "Cl", "spin": "singlet"}], "run_times": ["search over shapes, conformers and spins, with the learned potential OrbMol-v2, 4 runs (2 to 6 atoms): 9 to 40 s each on 4 vCPUs (AMD EPYC).", "PBE0-D3(BJ) relaxations and vibrations, in the DFT code, 4 runs (2 to 6 atoms): 4 to 241 s each on 4 vCPUs (AMD EPYC).", "single points in four functionals, with PBE0's charges and bond orders, in the DFT code, 4 runs (2 to 6 atoms): 8 to 99 s each on 4 vCPUs (AMD EPYC).", "PBE0 single points without and with spin–orbit coupling, in the DFT code, 4 runs (2 to 6 atoms): 3 to 11 s each on 4 vCPUs (AMD EPYC).", "CCSD(T) in a triple-zeta basis, and MP2 in a quadruple-zeta one, in the DFT code, 2 runs (4 to 6 atoms): 13 to 27 s each on 8 vCPUs (AMD EPYC).", "CCSD(T) in a triple-zeta basis, and MP2 in a quadruple-zeta one, in the DFT code, 2 runs (2 to 4 atoms): 3 s each on 4 vCPUs (AMD EPYC).", "search for the saddle point, with the learned potential OrbMol-v2 (8 atoms): 153 s on 4 vCPUs (AMD EPYC).", "PBE0-D3(BJ) saddle search and vibrations, in the DFT code (8 atoms): 237 s on 4 vCPUs (AMD EPYC).", "ωB97M-V saddle search, relaxations and vibrations, in the DFT code (8 atoms): 481 s on 8 vCPUs (AMD EPYC)."]}